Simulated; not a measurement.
{"formula": "NiCr2Te6", "space_group": "P-31m", "property": "plasma frequency and Fermi velocity", "method": {"name": "r²SCAN+rVV10", "program": "The DFT code and BoltzTraP2 26.3.1", "known_error": "In our tests on 28 metals, its plasma frequencies missed the measured ones by 13% in the median and were mostly too high, most of all in the magnets Fe and FeSn, at 1.7 and 2.6 times the measured."}, "notes": ["BoltzTraP2 interpolated the bands from 168 irreducible k-points. The sums over the Fermi surface are at 300 K, without spin–orbit coupling. The plasma frequency is Drude's, unscreened. All electrons are taken to have one mean free path λ, which isn't calculated. Correlations that make electrons heavier are left out.", "These are the figures of the magnetic order that is given, and can change much with that order.", "The remaining notes are on the crystal's structure and ground state.", "r²SCAN+rVV10 can give a metal moments that are too large, or that the real one lacks, and can choose the wrong order."], "structure": {"cell": {"a": 6.731, "c": 5.836}, "sites": [["Ni", "1a", 0, 0, 0], ["Cr", "2c", "1/3", "2/3", 0], ["Te", "6k", 0.3222, 0, 0.2447]], "relaxed_in": "r²SCAN+rVV10", "starting_structure": "a calculated one from the Alexandria database"}, "values": {"plasma_frequency_eV": 3.23, "rms_fermi_velocity_1e5_m_per_s": 5.09, "resistivity_times_mean_free_path_1e-16_ohm_m2": 25.0, "lowest_plasma_frequency_eV": 2.26, "highest_plasma_frequency_eV": 3.62, "resistivity_times_mean_free_path_along_best_axis_1e-16_ohm_m2": 19.9, "resistivity_times_mean_free_path_along_worst_axis_1e-16_ohm_m2": 51.3}, "ground_state": {"method": "r²SCAN+rVV10", "program": "dft", "energy_above_hull_meV_per_atom": 39, "magnetic_order": "antiferromagnetic"}, "notes_on_the_results": {"notes": ["The plasma frequency is 3.62 eV in the ab plane and 2.26 along c, with a root mean square of 3.23. On their own k-mesh, these sums have 0.39 states per eV and atom at the Fermi level.", "The resistivity times λ is 19.9 × 10⁻¹⁶ Ω m² in the ab plane and 51.3 along c, with a harmonic mean of 25.0."]}, "run_times": {"this_property": ["r²SCAN+rVV10 single point with band energies, 5 runs (18 atoms, 320 k-points, spin-polarised): from 31 s (bands at 28 k-points) to 2.6 min (bands at 320 k-points) on 16 vCPUs (AMD EPYC), summing to 7.4 min.", "BoltzTraP2, band interpolation and Boltzmann transport, 3 runs (18 atoms, 12 bands): from 4 s (28 irreducible k-points) to 5 s (168 irreducible k-points) on 4 vCPUs (Intel Xeon), summing to 14 s.", "Together these used 2.0 vCPU-hours."]}}